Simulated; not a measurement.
{"formula": "La3AgGeS7", "space_group": "P6_3", "property": "surface energy and band edges", "of": {"face": "(0 0 0 1)", "terminations": ["Ge, with 3 S at 0.88 Å beneath it as cut", "S, with 3 La at 1.26 Å beneath it as cut"]}, "method": {"name": "r²SCAN on a slab", "program": "dft"}, "notes": ["The cut isn't flat, but goes round some atoms.", "The cut breaks 9.4 La–S (2.98 to 3.15 Å) and 2.1 Ge–S (2.18 Å) bonds per nm², besides 1.0 Ag–Ag (2.94 Å) contacts, for the two new faces together.", "The slab's two sides differ, so its energy and stress are their means, and any pair of numbers is in the order of the terminations.", "The slab is bare and stoichiometric. A learned potential (PET-OMat) chose its cut.", "The remaining notes are on the crystal's structure and ground state.", "r²SCAN puts Cu's and Ag's filled d levels too high, so such a compound's gap is typically 0.6 to 1.1 eV too narrow, and can close."], "caution": "Some of these results are doubtful; see the notes after them.", "values": {"mean_surface_energy_J_per_m2": null, "ionisation_energy_eV": null, "electron_affinity_eV": null}, "structure": {"cell": {"a": 10.502, "c": 5.877}, "sites": [["Ag", "2a", 0, 0, 0], ["La", "6c", 0.1238, 0.359, 0.0424], ["Ge", "2b", "1/3", "2/3", 0.6284], ["S", "2b", "1/3", "2/3", 0.2566], ["S", "6c", 0.0908, 0.2646, 0.5275], ["S", "6c", 0.1114, 0.5892, 0.7787]], "relaxed_in": "r²SCAN", "starting_structure": "a calculated one from the Materials Project", "slab": {"atoms": 72, "thickness_A": 17.6, "surface_cell": {"a": 10.5, "b": 10.5, "gamma": 120.0}}}, "ground_state": {"method": "r²SCAN", "program": "dft", "energy_above_hull_meV_per_atom": 0, "magnetic_order": "none"}, "notes_on_the_results": {"notes": ["As cut, the slab has an electric field inside, from a polar cut or from charge that passes between its sides, and it wasn't relaxed. Another termination of this face needn't have one. Such a field tilts a slab's levels, and makes its energy depend on its thickness. So its figures are unreliable, and none is given as a value."], "on_the_method": {"known_error": "None applies, since it gives no value."}}, "run_times": {"this_property": ["The learned potential PET-OMat, first guess at the structure, which DFT may not use (24 atoms): 10 s on 4 vCPUs (AMD EPYC).", "The learned potential PET-OMat, screening and relaxations of candidate slabs, 5 runs (at most 128 atoms): from 64 s (1 face) to 5.6 min (13 faces) on 16 vCPUs, summing to 12 min.", "r²SCAN relaxation in a fixed cell, 8 runs (cell with vacuum): from 46 s (48 atoms, 3 k-points, 8 steps) to 82 s (72 atoms, 6 k-points, 5 steps) on 16 vCPUs (AMD EPYC), summing to 8.0 min.", "r²SCAN single point, 25 runs: from 21 s (48 atoms, 3 k-points, cell with vacuum) to 16 min (120 atoms, 25 k-points, cell with vacuum) on 16 vCPUs (AMD EPYC), summing to 55 min.", "r²SCAN single point, 5 runs (24 atoms): from 25 s (20 k-points) to 52 s (40 k-points) on 4 vCPUs (AMD EPYC), summing to 3.2 min.", "r²SCAN single point (120 atoms, 30 k-points, cell with vacuum): 7.7 min on 32 vCPUs (AMD EPYC).", "r²SCAN single point with band energies, 4 runs (72 atoms, 8 k-points, cell with vacuum): from 2.3 min to 2.8 min (both of those: bands at 13 k-points) on 16 vCPUs (AMD EPYC), summing to 10 min.", "r²SCAN single point with band energies, 2 runs (24 atoms, bands at 1 k-point): 22 s (16 k-points) and 36 s (36 k-points) on 4 vCPUs (AMD EPYC).", "HSE06 single point with band energies (24 atoms, 36 k-points, bands at 4 k-points): 54 s on 32 vCPUs (AMD EPYC).", "HSE06 single point, 4 runs (48 atoms, cell with vacuum): from 17 min (3 k-points) to 50 min (6 k-points) on 16 vCPUs (AMD EPYC), summing to 2.2 h.", "Together these used 63 vCPU-hours.", "These runs were for 10 cuts of its faces together."]}}